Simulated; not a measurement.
{"formula": "EuOs4Sb12", "space_group": "Im-3", "property": "relaxed structure and ground state", "method": {"name": "r²SCAN0", "program": "our DFT code", "in_general": "The crystal is relaxed with density functional theory in our DFT code, a plane-wave PAW code, using r²SCAN0, a hybrid of r²SCAN with a quarter of exact exchange, with spin. DFT starts from a learned potential's guess (PET-MAD or PET-OMat) where that lies near the starting structure, and from the starting structure too where the guess goes far. A few collinear magnetic orders are tried wherever a moment survives, and the relaxation keeps the starting symmetry unless such an order lowers it. All this is at 0 K, for perfectly ordered crystals, without zero-point energy, spin–orbit coupling, a Hubbard U or long-range dispersion forces. Here r²SCAN relaxes each crystal first and searches its magnetic orders. r²SCAN0 then relaxes it again on a coarser k-mesh, and its energy is corrected to the usual mesh by the change that r²SCAN shows between the two. In HSE06, where we tested it, that leaves an error of about 2 meV per atom in an insulator, and up to 20 in a metal. Where both functionals give a crystal no moments and a gap of over 0.15 eV, and r²SCAN shows that the coarser mesh displaces its structure, that is corrected in the same way.", "caveats": ["With divalent europium a hybrid's gap can depend on the code. In HSE06, on the same structures of 18 such crystals, VASP's gap was 6 to about 75% narrower than that of our DFT code, with a median of 13%. The difference was mostly about 0.2 eV, so it matters most in narrow gaps. Our DFT code is probably nearer to HSE06's own result, since its all-electron and PAW gaps agreed within 3% in three such crystals, though no independent code has confirmed that."]}, "notes": ["Eu's 4f electrons are in the valence. Functionals often place such levels poorly, and we haven't tested r²SCAN0 on them."], "caution": "Some of these results are doubtful; see the notes after them.", "values": {"volume_Å3_per_atom": 23.55, "density_g_per_cm3": 9.85, "formation_energy_eV_per_atom": -0.314, "band_gap_eV": 0.84, "magnetic_order": "antiferromagnetic", "net_spin_moment_μB_per_formula_unit": 0.0, "largest_atomic_spin_moment_μB": 6.99}, "structure": {"cell": {"a": 9.286}, "sites": [["Eu", "2a", 0, 0, 0], ["Os", "8c", 0.25, 0.25, 0.25], ["Sb", "24g", 0, 0.1574, 0.3438]], "relaxed_in": "r²SCAN0", "starting_structure": "a calculated one from the Materials Project", "before_relaxation": {"space_group": "Im-3", "cell": {"a": 9.659}, "sites": [["Eu", "2a", 0, 0, 0], ["Os", "8c", 0.25, 0.25, 0.25], ["Sb", "24g", 0, 0.1569, 0.3396]]}}, "notes_on_the_results": {"notes": ["Relaxed EuOs₄Sb₁₂: space group Im-3, 17 atoms in the primitive cell, 23.55 Å³ per atom, 9.85 g/cm³", "Neighbours: Eu has 12 Sb at 3.51 Å. Os has 6 Sb at 2.62 Å [octahedron, angles 84 to 96°]. Sb has 2 Os at 2.62 Å (124° apart), 2 Sb at 2.90 and 2.92 Å and 1 Eu at 3.51 Å [4 more Sb at 3.50 Å].", "Formation energy: −0.314 eV per atom, from distorted bcc Eu (space group Cmme, antiferromagnetic in the lowest state that our search found in r²SCAN0), hcp Os (space group P6_3/mmc) and rhombohedral Sb (space group R-3m).", "Magnetism: undecided, since r²SCAN0 can't rank its best parallel and opposed orders. The results here are for the one that is antiferromagnetic, with no net moment. Spins are opposed in all of the Eu–Eu pairs at 8.04 Å and in none at 9.29 Å. The spins form alternating (100) layers, 4.6 Å apart. The moments within atomic spheres, whose radii are about 0.4 of each atom's shortest bond and so grow with it, are Eu ±6.99 μB. With these spins parallel, the net moment is 7.00 μB per formula unit, which counts the spin outside the spheres too. r²SCAN searched the magnetic orders from three collinear starts, and its best with opposed spins was then relaxed in r²SCAN0, as were parallel spins. In r²SCAN0 it lies 0.4 meV per Eu below them, which is too little to rank them. The order that can't be ranked against this one has a net moment. In r²SCAN itself, the best order with opposed spins lies 21 meV per Eu above parallel spins.", "r²SCAN0 began from r²SCAN's result, and ran on a coarser k-mesh. r²SCAN makes this crystal a metal, unlike r²SCAN0, so it can't correct the energy for that mesh, which may leave it off by a few meV per atom.", "r²SCAN had relaxed the crystal to 24.21 Å³ per atom.", "Band gap (r²SCAN0): 0.84 eV on the run's own k-mesh. The search for edges between its points didn't find this state of the orbitals again, so the gap may be smaller."], "on_the_method": {"caveats": ["The search for edges between its points didn't find this state of the orbitals again, so the gap may be smaller."]}}, "run_times": {"this_calculation": ["Our DFT code, r²SCAN single point, 5 runs (spin-polarised): from 10 s (17 atoms, 2×2×2 k-mesh) to 30 s (34 atoms, 4 k-points) on 4 vCPUs (Intel Xeon), summing to 99 s.", "Our DFT code, r²SCAN single point, 9 runs (spin-polarised): from 9 s (17 atoms, 5×5×5 k-mesh, light settings) to 52 s (34 atoms, 64 k-points, light settings) on 16 vCPUs, summing to 3.6 min.", "Our DFT code, r²SCAN relaxation, 2 runs (spin-polarised): 24 s (17 atoms, 5×5×5 k-mesh, 5 steps) and 52 s (34 atoms, 54 k-points, 3 steps) on 16 vCPUs.", "Our DFT code, r²SCAN0 single point, 2 runs (17 atoms, 2×2×2 k-mesh, spin-polarised): 2.1 to 6.9 min each on 16 vCPUs.", "Our DFT code, r²SCAN0 single point, 4 runs (34 atoms, spin-polarised): from 3.5 min to 6.9 min (both of those: 4 k-points) on 32 vCPUs (AMD EPYC), summing to 19 min.", "Our DFT code, PBEsol+U single point, 8 runs (spin-polarised): from 7 s (17 atoms, 2×2×2 k-mesh) to 25 s (34 atoms, 4 k-points) on 4 vCPUs (Intel Xeon), summing to 2.1 min.", "Our DFT code, PBEsol+U search for the lowest filling of the orbitals, 4 runs (spin-polarised, light settings): from 14 s (17 atoms, 2×2×2 k-mesh) to 74 s (34 atoms, 4 k-points) on 4 vCPUs (Intel Xeon), summing to 3.9 min.", "Our DFT code, r²SCAN0 single point, 2 runs (34 atoms, 4 k-points, spin-polarised): 28 to 37 s each on 32 vCPUs.", "Our DFT code, r²SCAN0 relaxation (17 atoms, 2×2×2 k-mesh, spin-polarised, 6 steps): 6.9 min on 16 vCPUs (AMD EPYC).", "Our DFT code, r²SCAN0 relaxation, 2 runs (34 atoms, 4 k-points, spin-polarised): 53 s (2 steps) and 2.6 min (5 steps) on 32 vCPUs.", "Our DFT code, r²SCAN single point with band energies (34 atoms, 108 k-points, bands at 32 k-points, spin-polarised): 71 s on 16 vCPUs (AMD EPYC).", "Together these used 19 vCPU-hours."]}}